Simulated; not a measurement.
{"formula": "TiSnO3", "space_group": "R-3", "property": "point defect", "of": {"defect": "F on O's site"}, "method": {"name": "HSE06 supercell at one k-point, with the atoms held where r²SCAN+rVV10 left them after a search in PBEsol, and corrected for its size", "program": "VASP 6.6.1, with our DFT code for the band gap and the permittivities, and pydefect 0.10.1 for the correction"}, "notes": ["Charges from +1 to −1 were calculated, in a supercell of 60 atoms whose images lie 10.1 Å apart. There, at one mean-value k-point, away from Γ, VASP relaxed ten defect structures with PBEsol, and then, with r²SCAN+rVV10, the best at each charge that the defect held. A relaxation stops, often at its first step in the second functional, once it is predicted to gain under 4 meV more in the first or 8 meV in the second, and that gain is counted. One that runs out of steps may have up to 50 meV left. The size correction (after Kumagai and Oba) uses a static permittivity of 10 to 30 by axis.", "VASP then ran HSE06 on three of the defect's structures and on the perfect cell, with the atoms held. Those are the states that were stable in r²SCAN or might become so, and the hybrid hasn't tested any other charge. The valence-band top is the perfect cell's highest level, moved by r²SCAN's step from its k-point to the true top, and the gap of 1.9 eV is HSE06's by our DFT code. These values leave out spin–orbit coupling, which hardly changes the ground state's gap.", "Only the nearest neighbours are listed, so longer bonds may be left out.", "The remaining notes are on the crystal's structure and ground state.", "The gap in r²SCAN+rVV10 is typically 20 to 30% too narrow, by our tests."], "caution": "Some of these results are doubtful; see the notes after them.", "structure": {"cell": {"a": 5.061, "c": 20.541}, "sites": [["Ti", "6c", 0, 0, 0.1701], ["Sn", "6c", 0, 0, 0.393], ["O", "18f", 0.0012, 0.3554, 0.5519]], "relaxed_in": "r²SCAN+rVV10", "starting_structure": "a calculated one from the Materials Project"}, "values": {"host_band_gap_eV": 1.89, "stable_charges": [1, 0], "transition_levels": [{"charges": "+1/0", "above_valence_band_eV": 1.31, "below_conduction_band_eV": 0.58}]}, "ground_state": {"method": "r²SCAN+rVV10", "program": "our DFT code", "energy_above_hull_meV_per_atom": 27, "magnetic_order": "none"}, "notes_on_the_results": {"notes": ["As the Fermi level rises through the gap, the defect's charge goes from +1 to 0. (+1/0) lies 1.31 eV above the valence-band top and 0.58 eV below the conduction-band bottom. No negative state was found to be stable in the gap.", "Counting from the valence-band top, the study from r²SCAN+rVV10's energies, in the same gap, has (+1/0) at 1.24 eV.", "At a charge of +1, it has 2 Ti at 2.16 Å and 1 Sn at 2.25 Å, where O had 2 Ti at 1.92 to 1.99 Å and 1 Sn at 2.12 Å. At a charge of 0, with one unpaired electron and 86% of the atoms' spin on two Ti, it has 2 Ti at 2.15 Å and 1 Sn at 2.25 Å, where O had 2 Ti at 1.92 to 1.99 Å and 1 Sn at 2.12 Å.", "At a charge of −1 the extra electrons spread widely from each of the search's usual starting structures that settled in PBEsol, whose conduction band lies too low. So four distorted starting structures were relaxed again at a k-point where that band lies 0.16 eV higher. None gave a settled structure with those electrons localised in the gap. A DX centre isn't ruled out."], "on_the_method": {"known_error": "Twenty donors' levels were 0.13 eV from measured ones on average, but the eight deeper than 0.1 eV were 0.3 off and the worst 1.2."}}, "run_times": {"this_property": ["Our DFT code, r²SCAN single point, 2 runs (10 atoms): 6 s (81 k-points) and 10 s (256 k-points) on 4 vCPUs (AMD EPYC).", "Our DFT code, r²SCAN single point with band energies, 3 runs (10 atoms, 81 k-points): from 8 s (bands at 33 k-points) to 10 s (bands at 69 k-points) on 4 vCPUs (AMD EPYC), summing to 26 s.", "Our DFT code, HSE06 single point with band energies (10 atoms, 108 k-points, bands at 2 k-points): 52 s on 16 vCPUs (Intel Xeon).", "Our DFT code, r²SCAN single point with band energies (10 atoms, 196 k-points, bands at 4 k-points): 5 s on 4 vCPUs (AMD EPYC 9R45).", "Our DFT code, r²SCAN DFPT Γ-point phonons, permittivity and Born charges with their ground state (10 atoms, 108 k-points, further k-points of its own for the field's response): 67 s on 4 vCPUs (Intel Xeon 6975P-C).", "pydefect, finite-size charge corrections, 15 runs: 2 s each on 4 vCPUs (AMD EPYC), summing to 30 s.", "Its runs, timed or not, include those on the perfect crystal, and the semilocal search for the defect's structures."]}}